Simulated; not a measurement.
{"formula": "CsPdGaF6", "space_group": "P312", "property": "Bader charges", "method": {"name": "r²SCAN, with Bader's analysis of the density", "program": "our DFT code", "known_error": "In our tests on over 100 crystals, our DFT code's and VASP's mean charges of an element differed by 0.01 e in the median, and by about 0.3 e at most, in perchlorates, where our DFT code's match a calculation with all the electrons."}, "notes": ["A Bader charge is not an oxidation state: in a salt it's usually smaller, and in an alloy it also counts how the atoms share the space.", "Our own script averages the atoms' charges, and gives any maximum of the density on a bond between two like atoms of a non-metal or metalloid to those atoms.", "The remaining notes are on the crystal's structure and ground state.", "r²SCAN can choose the wrong magnetic order, or give one to a crystal that really has none."], "caution": "The crystal's structure or ground state is in some doubt; see the notes after the results.", "values": {"mean_charges_e": {"Cs": 0.96, "Pd": 1.31, "Ga": 2.18, "F": -0.74}, "mean_basin_volumes_Å3": {"Cs": 37.0, "Pd": 15.9, "Ga": 6.5, "F": 15.6}}, "structure": {"cell": {"a": 5.494, "c": 6.465}, "sites": [["Cs", "1a", 0, 0, 0], ["Pd", "1d", "1/3", "2/3", 0.5], ["Ga", "1f", "2/3", "1/3", 0.5], ["F", "6l", 0.3932, 0.0382, 0.6675]], "relaxed_in": "r²SCAN", "starting_structure": "a calculated one from the Alexandria database"}, "ground_state": {"method": "r²SCAN", "program": "our DFT code", "energy_above_hull_meV_per_atom": 25, "magnetic_order": "antiferromagnetic"}, "notes_on_the_results": {"notes": ["The basins leave out 9% of the cell, where the density is under 0.001 electrons per bohr³.", "The remaining notes are on the crystal's structure and ground state.", "Without a U, the gap in r²SCAN of a compound with moments on an open d shell can be several times too narrow."]}, "run_times": {"this_property": ["Our DFT code, r²SCAN single point with Bader charges (18 atoms, 144 k-points, spin-polarised): 17 s on 16 vCPUs (AMD EPYC)."]}}